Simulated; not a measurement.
{"formula": "La3SnN", "space_group": "P6_3/mmc", "property": "optical response and colour of a metal", "method": {"name": "r²SCAN+rVV10", "program": "dft", "known_error": "In our tests on 21 metals, its reflectance near 633 nm missed the measured one by 4 percentage points in the median, but by 19 to 28 in copper, TiN and AuAl₂, and in an earlier test by 38 in VN."}, "notes": ["The spectrum is that of independent particles, without local fields or spin–orbit coupling. The free electrons' damping isn't calculated, but taken as 0.1 eV. The transitions between bands are smeared by 0.1 eV, and their lifetimes, which would smooth peaks and dips, are left out.", "A reflectance is a flat surface's at normal incidence, and the colour is that of its mirror reflection in daylight. They and ε are means over polarisations. The film is free-standing and has that mean ε, and the sunlight is AM1.5G. The sphere is far smaller than the wavelength, and a value for a range is a mean over photon energy.", "These are the figures of the magnetic order that is given, and can change much with that order. The plasma energy and colour can be far off if the moments are false. r²SCAN+rVV10 misplaces the f levels of La, so the transitions from or to them are unreliable.", "The lowest plasmon is taken as the first energy at which ε₁ rises through zero with an ε₂ under 2, or under 5 if that zero is sharp. The strongest peak of energy loss can lie far higher. Over 8 eV ε₁ often grazes zero, so the plasmon can be many eV wide, and another zero could have counted. Its energy hasn't been tested against measurement."], "caution": "The crystal's structure or ground state is in some doubt; see the notes after the results.", "structure": {"cell": {"a": 7.119, "c": 6.04}, "sites": [["La", "6h", 0.835, 0.67, 0.25], ["Sn", "2c", "1/3", "2/3", 0.25], ["N", "2a", 0, 0, 0]], "relaxed_in": "r²SCAN+rVV10", "starting_structure": "a calculated one from the Alexandria database"}, "values": {"unscreened_plasma_energy_of_free_electrons_eV": 2.4, "least_unscreened_plasma_energy_over_polarisations_eV": 2.33, "polarisation_of_plasmon_and_onset": "none, as they are those of the mean ε", "lowest_plasmon_eV": 12.14, "interband_onset_eV": null, "reflectance_percent": {"450 nm": 38, "550 nm": 37, "633 nm": 41, "650 nm": 42}, "permittivity_at_633_nm": {"ε1": 2.7, "ε2": 12}, "interband_ε2": {"0.5 eV": 39, "0.75 eV": 29, "1 eV": 19, "1.25 eV": 17, "1.5 eV": 16, "2 eV": 11, "3 eV": 9.6, "5 eV": 11}, "colour_CIELAB": {"L*": 68, "a*": 1, "b*": 0, "C*": 1}, "sunlight_absorbed_by_an_opaque_piece_percent": 55, "daylight_through_a_10_nm_film_percent": 39, "width_of_hyperbolic_range_eV": 0.0, "absorption_of_a_small_sphere_in_water_um2_per_um3": {"400 to 700 nm": 17, "700 to 1350 nm": 7.5}, "mean_interband_ε2_from_800_to_2500_nm": 23}, "ground_state": {"method": "r²SCAN+rVV10", "program": "dft", "energy_above_hull_meV_per_atom": 35, "magnetic_order": "ferromagnetic", "kind_of_order_is_decided_in_this_method": false}, "notes_on_the_results": {"notes": ["The free electrons' plasma energy is 2.40 eV (2.3 across c and 2.5 along c). The mean ε₁ first rises through zero at 0.41 eV, but with an ε₂ of 47 that is too damped to count as a plasmon. The lowest zero that is sharp, or has little loss, is the plasmon at 12.14 eV.", "The mean ε₂ of the transitions between bands is already over 1 at 0.3 eV, the lowest energy that is looked at, so no onset is given. A clear window, in which it stays under 1 just above the plasmon, is looked for only where the plasmon lies under 5 eV.", "At 633 nm, depending on the polarisation, it reflects 42% across c and 38% along c, a contrast of 5 points by the unrounded values.", "The absorption of a small sphere of it in water has no strong, clear peak between 0.5 and 5 eV, but rises to 46 μm² per μm³ by 5 eV. The sphere's plasmon needs ε₁ near −3.5 and a small ε₂.", "From 4.93 eV to 5.37 eV, ε₁ is negative for one polarisation and positive for another, and that is the widest of several such stretches. But to count as hyperbolic it has to be larger in size than ε₂ in both, and no such range is 0.05 eV wide. Within that stretch it comes nearest at 5.05 eV, where ε is −1.2 + 11i across c and 0.89 + 8.7i along c.", "The remaining notes are on the crystal's structure and ground state.", "The crystal lies 35 meV per atom above another structure of this formula, one from the Materials Project in space group Pm-3m.", "DFT often gives a metal weak moments that the real one lacks, so this one's may not be real."]}, "run_times": {"this_property": ["r²SCAN+rVV10 single point with independent-particle optics (10 atoms, 392 k-points, 200 bands, k·p interpolation between the k-points, spin-polarised): 94 s on 16 vCPUs (Intel Xeon)."]}}